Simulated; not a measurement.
{"formula": "KNaAmNbO5", "space_group": "P4/nmm", "property": "altermagnetism and spin splitting", "method": {"name": "r²SCAN", "program": "dft", "known_error": "Its classing of a given order agreed with a second analysis for all 137 antiferromagnets in our tests, so it is as sure as the calculated order and structure."}, "notes": ["In the calculated order, spins are opposed in all of the Am–Am pairs at 4.04 Å and in none at 5.71 Å. The real crystal's pattern can be another.", "The values leave out spin–orbit coupling.", "The remaining notes are on the crystal's structure and ground state.", "Nearly all the compounds of Am from which the hull is built are copies of like elements' compounds, so a missing competing phase is likelier than usual.", "A partly filled 5f shell has several states in r²SCAN, and a calculation can end in one that is up to 0.1 eV per atom above the lowest, with another gap and another ranking of the magnetic orders. In our tests against measurement, r²SCAN bound trivalent americium too weakly, by about 0.8 eV for each Am atom, and tetravalent by 0.4. So it can make americium divalent where it really isn't.", "The moments on americium are the spins alone, without the orbital moment. In trivalent americium, the usual kind, the orbital moment cancels the spin, so americium may really have no moment.", "r²SCAN puts the filled 5f levels of americium too high and the empty ones too low, so the real gap may be much wider than r²SCAN's, as it was by 1.5 to 2 eV in our tests of three dioxides.", "With spin–orbit coupling a gap in r²SCAN is usually too narrow, so it needn't be nearer the real one than the gap without.", "r²SCAN can choose the wrong magnetic order, or give one to a crystal that really has none."], "structure": {"origin_choice": 2, "cell": {"a": 5.707, "c": 8.228}, "sites": [["K", "2a", 0.75, 0.25, 0], ["Na", "2c", 0.25, 0.25, 0.2424], ["Am", "2b", 0.75, 0.25, 0.5], ["Nb", "2c", 0.25, 0.25, 0.7426], ["O", "2c", 0.25, 0.25, 0.9662], ["O", "8j", 0.019, 0.019, 0.671]], "relaxed_in": "r²SCAN", "starting_structure": "a guess, made by putting other elements into another crystal's structure, with its cell estimated from like compounds, by learned potentials and a fit to DFT's volumes"}, "values": {"is_altermagnet": false, "largest_spin_moment_within_a_sphere_μB": 5.54}, "ground_state": {"method": "r²SCAN", "program": "dft", "energy_above_hull_meV_per_atom": 0, "magnetic_order": "antiferromagnetic"}, "notes_on_the_results": {"notes": ["It isn't an altermagnet, since an inversion takes one spin's atoms to the other's, which makes the two spins' bands the same at every k-point. None of the orders that were searched is one."]}}